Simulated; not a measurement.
{"formula": "Y4Ni3Al16", "space_group": "P4/mmm", "property": "orbital make-up of the electronic states", "method": {"name": "r²SCAN, with Löwdin's projections of the states", "program": "our DFT code", "known_error": "In our tests on 61 crystals, our DFT code and VASP agreed within 0.05 eV on a centre and 1 point on a share nine times in ten, but another choice of orbitals often changes a share by 10 to 60% of itself, and typically moves a centre by 0.1 eV, or by 0.3 for an early metal's d and 0.7 for a metal's p."}, "notes": ["Our DFT code projects the states on free atoms' orbitals, made orthogonal by Löwdin's method, and our own script averages over energy, so counts and shares are approximate.", "A shell's centre is the mean energy of the middle 80% of its filled states, over all its element's atoms, and its marks are the means around their 10% and 90% points. Its count includes its share of the bonds, so a formally empty shell has one too.", "Energies are from the Fermi level, and states are counted down to −12 eV, or −17 for Y 4d and Al 3p. A shell may have gaps between its marks, so its centre is a mean and needn't be a level. Weight in a distant band can pull a mark far out, and the centre too.", "Densities of states are of both spins, and are converged to about 5%, except beside narrow peaks and in dips. Those at the Fermi level are averaged over about 0.1 eV, so beside a steep edge they take in its tail.", "The rest of the states lies in shells that aren't named, such as most elements' outer s, or in no orbital, as between the atoms. Most metals' empty p shells aren't projected on, so their neighbours' counts and shares take in part of that weight.", "The d shell of Y is wide enough to take in part of the neighbours' states, so its weight in the filled states and at the Fermi level can be too high."], "structure": {"cell": {"a": 6.025, "c": 11.059}, "sites": [["Y", "4i", 0, 0.5, 0.1911], ["Ni", "1a", 0, 0, 0], ["Ni", "2e", 0, 0.5, 0.5], ["Al", "2g", 0, 0, 0.2195], ["Al", "2h", 0.5, 0.5, 0.1975], ["Al", "4j", 0.2786, 0.2786, 0], ["Al", "8r", 0.2528, 0.2528, 0.3821]], "relaxed_in": "r²SCAN", "starting_structure": "a calculated one from the Alexandria database"}, "values": {"filled_shells": {"Y 4d": {"electrons_per_atom": 2.6, "centre_eV": -2.77, "lower_mark_eV": -6.1, "upper_mark_eV": -0.7}, "Ni 3d": {"electrons_per_atom": 8.9, "centre_eV": -2.82, "lower_mark_eV": -3.8, "upper_mark_eV": -1.7}, "Al 3p": {"electrons_per_atom": 2.1, "centre_eV": -3.6, "lower_mark_eV": -7.5, "upper_mark_eV": -1.1}}, "states_at_the_fermi_level_per_eV_per_atom": 0.23, "mean_states_per_eV_per_atom_in_ranges_from_the_fermi_level": {"−1.5 to 0 eV": 0.29, "−0.3 to 0 eV": 0.19, "0 to 0.3 eV": 0.3, "0 to 1.5 eV": 0.38}, "shares_at_the_fermi_level_percent": {"Al 3p": 43, "Y 4d": 29, "Ni 3d": 13, "the rest": 14}, "states_at_the_fermi_level_per_eV_per_atom_of_its_element": {"Y 4d": 0.38, "Ni 3d": 0.23, "Al 3p": 0.14}}, "ground_state": {"method": "r²SCAN", "program": "our DFT code", "energy_above_hull_meV_per_atom": 35, "magnetic_order": "none"}, "notes_on_the_results": {"notes": ["Within 1.5 eV of the Fermi level the density of states, per eV and atom and averaged over about 0.1 eV, is highest (0.52) at the lower end of that range. Within 1.5 eV of the Fermi level it is lowest (0.18) at −0.20 eV."]}, "run_times": {"this_property": ["Our DFT code, r²SCAN single point with density of states (23 atoms, 144 k-points, 726-point k-mesh for the density of states): 32 s on 16 vCPUs (AMD EPYC)."]}}